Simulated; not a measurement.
{"material": "ZnO with Mg on 50% of the cation sites, with the dopants confined to every second basal plane, stress-free", "series": ["ZnO with 24 Mg on cation sites, in a cell of 48 formula units, stress-free: the dopants' arrangement changes", "ZnO with n Mg on cation sites, in a cell of 48 formula units, with the dopants confined to every second basal plane, stress-free: the number n changes"], "method": "Plane-wave PAW DFT in our DFT code, with static nuclei, in a neutral periodic cell of 48 formula units, Zn24Mg24O48. Structures were searched with the learned potential PET-MAD, which also proposed the steps, and relaxed on r²SCAN+rVV10's forces at the k-point (¼, ¼, ¼). Values in r²SCAN, PBEsol and LDA are each relaxed again in that functional, on its own lattice, and HSE06's are single points on the r²SCAN+rVV10 structures. Energies, gaps and charges are taken on four k-points that include Γ, after a search for lower electronic states, which also tries spin in the main method, and in the others if the gap is narrow. A gap is between the last filled and the first empty level there, a defect's included. The smooth cutoff is centred at 570 eV, or 510 eV in HSE06. The cell's size and c/a are free, and it keeps its hexagonal or cubic shape. Coordinations are Hoppe's effective ones, with their weighted bond lengths. The layered structure is the wurtzite's own cell, relaxed with each column's mean buckling held at zero, so it needn't be a minimum. Rock salt and zinc blende have a quasi-random arrangement of their own. Two cells' levels are lined up by the mean electrostatic potential at their O atoms. There is no vibrational, surface or interface energy.", "known_errors": ["The checks against measurements give mean differences, for r²SCAN+rVV10 unless another method is named. Our marks were set beforehand. A value's is in brackets, and changes between compositions or stresses have to be within 50% of their size, with 80% going the right way.", "The lattice constant a, against AlScN and GaScN films: 0.8% off on 13 values (mark 1%); the changes are 31% off; 9 of 9 go the right way. This met our marks.", "The ratio c/a, against AlScN, AlBN, GaScN and ZnMgO films: 0.9% off on 20 values (mark 1.5%); the changes are 33% off; 12 of 12 go the right way. This met our marks.", "The HSE06 gap, against AlScN, AlBN, AlYN and ZnMgO films: 12% off on 13 values (mark 10%); the changes are 39% off; 7 of 8 go the right way. This missed our marks.", "The dopant's share past which rock salt is lower than wurtzite, against where it first appears in films: 33% off on 4 values (mark 25%). This missed our marks. It's 49% against 35 to 40% in AlScN, 37% against 58% in ZnMgO, and 19% against 30% in AlCrN.", "Other dopants weren't checked, nor the effects of vacancies or strain.", "VASP's r²SCAN+rVV10 differs by 1% on 7 energies (of 339 meV per formula unit on average).", "In undoped crystals, on 33 energies (of 350 meV per formula unit on average), the differences from the RPA are 3% for r²SCAN+rVV10, 5% for r²SCAN, 9% for PBEsol, 6% for LDA and 4% for HSE06.", "A doped cell's stress-free phases are searched twice, the second time harder. So a lower form may remain.", "Another quasi-random arrangement of the dopants changed 36 energies between phases by 5% on average, and 27 meV per formula unit at most."], "energy_over_the_wurtzite_phase_meV_per_formula_unit": {"layered hexagonal (held flat)": {"r²SCAN+rVV10": 0.1, "r²SCAN": 11.3, "PBEsol": 9.7, "LDA": -1.3, "HSE06": 27.2, "methods_agree_on_the_sign": "too close to tell"}, "rock salt": {"r²SCAN+rVV10": -54.4, "r²SCAN": -7.3, "PBEsol": -3.8, "LDA": -33.7, "HSE06": 40.7, "methods_agree_on_the_sign": "no"}, "zinc blende": {"r²SCAN+rVV10": 35.9, "r²SCAN": 36.4, "PBEsol": 32.1, "LDA": 31.2, "HSE06": 40.6, "methods_agree_on_the_sign": "yes"}}, "lowest_of_these": {"r²SCAN+rVV10": "rock salt", "r²SCAN": "rock salt", "PBEsol": "rock salt", "LDA": "rock salt", "HSE06": "wurtzite"}, "changes": {"from": "ZnO with Mg on 50% of the cation sites, stress-free", "the wurtzite phase's own energy, in meV per formula unit": {"r²SCAN+rVV10": 0.2, "r²SCAN": 0.0, "PBEsol": -0.1, "LDA": 0.3, "HSE06": -0.1, "methods_agree_on_the_sign": "too close to tell"}, "the layered hexagonal (held flat) phase's energy over the wurtzite phase's, in meV per formula unit": {"r²SCAN+rVV10": -6.0, "r²SCAN": -6.2, "PBEsol": -9.2, "LDA": -10.5, "HSE06": -4.1, "methods_agree_on_the_sign": "yes"}, "the rock salt phase's energy over the wurtzite phase's, in meV per formula unit": {"r²SCAN+rVV10": -0.2, "r²SCAN": 0.0, "PBEsol": 0.2, "LDA": -0.3, "HSE06": 0.1, "methods_agree_on_the_sign": "too close to tell"}, "the zinc blende phase's energy over the wurtzite phase's, in meV per formula unit": {"r²SCAN+rVV10": -0.2, "r²SCAN": 0.0, "PBEsol": 0.1, "LDA": -0.2, "HSE06": 0.1, "methods_agree_on_the_sign": "too close to tell"}, "the wurtzite phase's gap, in eV": {"r²SCAN+rVV10": -0.15, "r²SCAN": -0.15, "PBEsol": -0.14, "LDA": -0.14, "HSE06": -0.14, "methods_agree_on_the_sign": "yes"}, "the wurtzite phase's last filled and first empty levels, in eV": {"HSE06": [0.09, -0.05]}}, "phases": {"wurtzite": {"search": "PET-MAD relaxed 51 starts, of which 51 kept this phase, and r²SCAN+rVV10 refined 2.", "r²SCAN+rVV10": {"a_A": 3.254, "c_A": 5.109, "c_over_a": 1.57, "mean_u": 0.3871, "least_and_most_buckling_of_a_column_A": [0.57, 0.58], "volume_per_cation_site_A3": 23.43, "by_element": {"Mg": {"coordination": 4.0, "bond_A": 1.962, "bader_charge_e": 1.73}, "Zn": {"coordination": 4.0, "bond_A": 1.975, "bader_charge_e": 1.27}, "O": {"coordination": 4.0, "bond_A": 1.969, "bader_charge_e": -1.5}}}, "r²SCAN": {"a_A": 3.261, "c_A": 5.13}, "PBEsol": {"a_A": 3.265, "c_A": 5.123}, "LDA": {"a_A": 3.225, "c_A": 5.06}, "gap_eV": {"r²SCAN+rVV10": 2.29, "r²SCAN": 2.33, "PBEsol": 1.72, "LDA": 1.84, "HSE06": 3.57}}, "layered hexagonal (held flat)": {"r²SCAN+rVV10": {"a_A": 3.462, "c_A": 4.263, "c_over_a": 1.232, "mean_u": 0.5, "least_and_most_buckling_of_a_column_A": [0.0, 0.0], "volume_per_cation_site_A3": 22.12, "by_element": {"Mg": {"coordination": 4.8, "bond_A": 2.039, "bader_charge_e": 1.74}, "Zn": {"coordination": 4.8, "bond_A": 2.039, "bader_charge_e": 1.29}, "O": {"coordination": 4.8, "bond_A": 2.039, "bader_charge_e": -1.52}}}, "r²SCAN": {"a_A": 3.47, "c_A": 4.274}, "PBEsol": {"a_A": 3.471, "c_A": 4.281}, "LDA": {"a_A": 3.43, "c_A": 4.224}, "gap_eV": {"r²SCAN+rVV10": 1.79, "r²SCAN": 1.83, "PBEsol": 1.21, "LDA": 1.33, "HSE06": 3.03}, "last_filled_and_first_empty_levels'_shifts_from_the_wurtzite_phase_eV": {"HSE06": [0.63, 0.08]}}, "rock salt": {"search": "PET-MAD relaxed 51 starts, of which 51 kept this phase, and r²SCAN+rVV10 refined 2.", "r²SCAN+rVV10": {"a_A": 4.226, "volume_per_cation_site_A3": 18.87, "by_element": {"Zn": {"coordination": 6.0, "bond_A": 2.124, "bader_charge_e": 1.32}, "Mg": {"coordination": 6.0, "bond_A": 2.102, "bader_charge_e": 1.75}, "O": {"coordination": 6.0, "bond_A": 2.112, "bader_charge_e": -1.53}}}, "r²SCAN": {"a_A": 4.237}, "PBEsol": {"a_A": 4.24}, "LDA": {"a_A": 4.188}, "gap_eV": {"r²SCAN+rVV10": 2.76, "r²SCAN": 2.76, "PBEsol": 2.0, "LDA": 2.24, "HSE06": 3.95}, "last_filled_and_first_empty_levels'_shifts_from_the_wurtzite_phase_eV": {"HSE06": [0.48, 0.85]}}, "zinc blende": {"search": "PET-MAD relaxed 51 starts, of which 51 kept this phase, and r²SCAN+rVV10 refined 2.", "r²SCAN+rVV10": {"a_A": 4.543, "volume_per_cation_site_A3": 23.45, "by_element": {"Zn": {"coordination": 4.0, "bond_A": 1.973, "bader_charge_e": 1.26}, "Mg": {"coordination": 4.0, "bond_A": 1.962, "bader_charge_e": 1.73}, "O": {"coordination": 4.0, "bond_A": 1.967, "bader_charge_e": -1.49}}}, "r²SCAN": {"a_A": 4.555}, "PBEsol": {"a_A": 4.557}, "LDA": {"a_A": 4.501}, "gap_eV": {"r²SCAN+rVV10": 2.36, "r²SCAN": 2.4, "PBEsol": 1.78, "LDA": 1.91, "HSE06": 3.62}, "last_filled_and_first_empty_levels'_shifts_from_the_wurtzite_phase_eV": {"HSE06": [-0.11, -0.07]}}}, "r²SCAN+rVV10_structure_of_the_wurtzite_phase": {"cell_A": [[9.763, 0.0, 0.0], [0.0, 11.274, 0.0], [0.0, 0.0, 10.218]], "fractional_positions": {"Mg": "0.0000 0.0000 0.9985; 0.1667 0.2500 0.9985; 0.0000 0.0000 0.4985; 0.1667 0.2500 0.4985; 0.0000 0.5000 0.9985; 0.1667 0.7500 0.9985; 0.0000 0.5000 0.4985; 0.1667 0.7500 0.4985; 0.3333 0.0000 0.9985; 0.5000 0.2500 0.9985; 0.3333 0.0000 0.4985; 0.5000 0.2500 0.4985; 0.3333 0.5000 0.9985; 0.5000 0.7500 0.9985; 0.3333 0.5000 0.4985; 0.5000 0.7500 0.4985; 0.6667 0.0000 0.9985; 0.8333 0.2500 0.9985; 0.6667 0.0000 0.4985; 0.8333 0.2500 0.4985; 0.6667 0.5000 0.9985; 0.8333 0.7500 0.9985; 0.6667 0.5000 0.4985; 0.8333 0.7500 0.4985", "Zn": "0.0000 0.1667 0.2515; 0.1667 0.4167 0.2515; 0.0000 0.1667 0.7515; 0.1667 0.4167 0.7515; 0.0000 0.6667 0.2515; 0.1667 0.9167 0.2515; 0.0000 0.6667 0.7515; 0.1667 0.9167 0.7515; 0.3333 0.1667 0.2515; 0.5000 0.4167 0.2515; 0.3333 0.1667 0.7515; 0.5000 0.4167 0.7515; 0.3333 0.6667 0.2515; 0.5000 0.9167 0.2515; 0.3333 0.6667 0.7515; 0.5000 0.9167 0.7515; 0.6667 0.1667 0.2515; 0.8333 0.4167 0.2515; 0.6667 0.1667 0.7515; 0.8333 0.4167 0.7515; 0.6667 0.6667 0.2515; 0.8333 0.9167 0.2515; 0.6667 0.6667 0.7515; 0.8333 0.9167 0.7515", "O": "0.0000 0.0000 0.1922; 0.1667 0.2500 0.1922; 0.0000 0.1667 0.4449; 0.1666 0.4167 0.4449; 0.0000 0.0000 0.6922; 0.1667 0.2500 0.6922; 0.0000 0.1667 0.9449; 0.1666 0.4167 0.9449; 0.0000 0.5000 0.1922; 0.1667 0.7500 0.1922; 0.0000 0.6667 0.4449; 0.1666 0.9167 0.4449; 0.0000 0.5000 0.6922; 0.1667 0.7500 0.6922; 0.0000 0.6667 0.9449; 0.1666 0.9167 0.9449; 0.3334 0.0000 0.1922; 0.5000 0.2500 0.1922; 0.3333 0.1667 0.4449; 0.5000 0.4167 0.4449; 0.3334 0.0000 0.6922; 0.5000 0.2500 0.6922; 0.3333 0.1667 0.9449; 0.5000 0.4167 0.9449; 0.3334 0.5000 0.1922; 0.5000 0.7500 0.1922; 0.3333 0.6667 0.4449; 0.5000 0.9167 0.4449; 0.3334 0.5000 0.6922; 0.5000 0.7500 0.6922; 0.3333 0.6667 0.9449; 0.5000 0.9167 0.9449; 0.6667 0.0000 0.1922; 0.8334 0.2500 0.1922; 0.6666 0.1667 0.4449; 0.8333 0.4167 0.4449; 0.6667 0.0000 0.6922; 0.8334 0.2500 0.6922; 0.6666 0.1667 0.9449; 0.8333 0.4167 0.9449; 0.6667 0.5000 0.1922; 0.8333 0.7500 0.1922; 0.6666 0.6667 0.4449; 0.8333 0.9167 0.4449; 0.6667 0.5000 0.6922; 0.8334 0.7500 0.6922; 0.6666 0.6667 0.9449; 0.8333 0.9167 0.9449"}}, "run_times": ["one phase's search with PET-MAD, and its r²SCAN+rVV10 relaxations in our DFT code, 4 runs (96 atoms): 83 to 136 s each on 8 vCPUs (AMD EPYC).", "one phase's search with PET-MAD, and its r²SCAN+rVV10 relaxations in our DFT code, 2 runs (96 atoms): 103 to 120 s each on 4 vCPUs (AMD EPYC).", "one route's r²SCAN+rVV10 relaxations and elastic bands in our DFT code, with starts and steps from PET-MAD (96 atoms): 1,119 s on 8 vCPUs (Intel Xeon).", "r²SCAN+rVV10 single points in our DFT code, with a search for lower electronic states and Bader charges (96 atoms): 574 s on 8 vCPUs (AMD EPYC).", "the phases, bands and saddle relaxed again in r²SCAN, in our DFT code, with steps from PET-MAD (96 atoms): 776 s on 8 vCPUs (Intel Xeon).", "r²SCAN single points in our DFT code, with a search for lower electronic states (96 atoms): 206 s on 8 vCPUs (Intel Xeon).", "the phases, bands and saddle relaxed again in PBEsol, in our DFT code, with steps from PET-MAD (96 atoms): 425 s on 8 vCPUs (Intel Xeon).", "PBEsol single points in our DFT code, with a search for lower electronic states (96 atoms): 81 s on 8 vCPUs (AMD EPYC).", "the phases, bands and saddle relaxed again in LDA, in our DFT code, with steps from PET-MAD (96 atoms): 355 s on 8 vCPUs (AMD EPYC).", "LDA single points in our DFT code, with a search for lower electronic states (96 atoms): 102 s on 8 vCPUs (AMD EPYC).", "HSE06 single points in our DFT code, with a search for lower electronic states (96 atoms): 1,419 s on 16 vCPUs (Intel Xeon)."]}